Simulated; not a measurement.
{"formula": "ScRhSn2", "space_group": "Cmcm", "property": "optical response and colour of a metal", "method": {"name": "r²SCAN", "program": "dft", "known_error": "In our tests on 21 metals, its reflectance near 633 nm missed the measured one by 4 percentage points in the median, but by 19 to 28 in copper, TiN and AuAl₂, and in an earlier test by 38 in VN."}, "notes": ["The spectrum is that of independent particles, without local fields or spin–orbit coupling. The free electrons' damping isn't calculated, but taken as 0.1 eV. The transitions between bands are smeared by 0.1 eV, and their lifetimes, which would smooth peaks and dips, are left out.", "A reflectance is a flat surface's at normal incidence, and the colour is that of its mirror reflection in daylight. They and ε are means over polarisations. The film is free-standing and has that mean ε, and the sunlight is AM1.5G. The sphere is far smaller than the wavelength, and a value for a range is a mean over photon energy.", "The lowest plasmon is taken as the first energy at which ε₁ rises through zero with an ε₂ under 2, or under 5 if that zero is sharp. The strongest peak of energy loss can lie far higher. Over 8 eV ε₁ often grazes zero, so the plasmon can be many eV wide, and another zero could have counted. Its energy hasn't been tested against measurement.", "The remaining notes are on the crystal's structure and ground state.", "r²SCAN puts grey tin, the reference for Sn, about 0.1 eV per atom too far below white tin, the metal (against the real difference in Mehl et al., arXiv:2010.07168). So a metal's formation energy can be about 0.1 eV too high for each Sn atom, as our fit to measured intermetallics also finds, with a wide scatter. That changes its energy above the hull only where elemental Sn is a competing phase."], "values": {"unscreened_plasma_energy_of_free_electrons_eV": 3.62, "least_unscreened_plasma_energy_over_polarisations_eV": 3.12, "polarisation_of_plasmon_and_onset": "along b", "lowest_plasmon_eV": 14.84, "interband_onset_eV": null, "reflectance_percent": {"450 nm": 48, "550 nm": 47, "633 nm": 50, "650 nm": 51}, "permittivity_at_633_nm": {"ε1": 3.4, "ε2": 18}, "interband_ε2": {"0.5 eV": 34, "0.75 eV": 33, "1 eV": 23, "1.25 eV": 26, "1.5 eV": 24, "2 eV": 18, "3 eV": 17, "5 eV": 11}, "colour_CIELAB": {"L*": 74, "a*": 3, "b*": 0, "C*": 3}, "sunlight_absorbed_by_an_opaque_piece_percent": 47, "daylight_through_a_10_nm_film_percent": 26, "width_of_hyperbolic_range_eV": 0.0, "absorption_of_a_small_sphere_in_water_um2_per_um3": {"400 to 700 nm": 13, "700 to 1350 nm": 5.2}, "mean_interband_ε2_from_800_to_2500_nm": 28}, "structure": {"cell": {"a": 4.311, "b": 10.609, "c": 7.114}, "sites": [["Sc", "4c", 0, 0.0701, 0.25], ["Rh", "4c", 0, 0.8056, 0.25], ["Sn", "8f", 0, 0.3623, 0.0363]], "relaxed_in": "r²SCAN", "starting_structure": "a calculated one from the Alexandria database"}, "ground_state": {"method": "r²SCAN", "program": "dft", "energy_above_hull_meV_per_atom": 45, "magnetic_order": "none"}, "notes_on_the_results": {"notes": ["The free electrons' plasma energy is 3.62 eV (3.8 along a, 3.9 along b and 3.1 along c). The plasmon is given for light polarised along b, where the crystal conducts best. That polarisation's ε₁ first rises through zero at 0.83 eV, but with an ε₂ of 31 that is too damped to count as a plasmon. The lowest zero that is sharp, or has little loss, is the plasmon at 14.84 eV.", "For light polarised along b, the ε₂ of the transitions between bands is already over 1 at 0.3 eV, the lowest energy that is looked at, so no onset is given. A clear window, in which it stays under 1 just above the plasmon, is looked for only where the plasmon lies under 5 eV.", "At 633 nm, by axis, ε is 6.9 + 19i along a, −0.52 + 17i along b and 3.8 + 19i along c. Depending on the polarisation, it reflects 48% along a, 52% along b and 50% along c, a contrast of 4 points.", "The absorption of a small sphere of it in water has no strong, clear peak between 0.5 and 5 eV, but rises to 45 μm² per μm³ by 5 eV. The sphere's plasmon needs ε₁ near −3.5 and a small ε₂.", "From 2.95 eV to 4.03 eV, ε₁ is negative for one polarisation and positive for another, and that is the widest of several such stretches. But to count as hyperbolic it has to be larger in size than ε₂ in both, and no such range is 0.05 eV wide. Within that stretch it comes nearest at 3.57 eV, where ε is 2.3 + 15i along a, 3.3 + 14i along b and −3.5 + 15i along c."]}, "run_times": {"this_property": ["r²SCAN single point with independent-particle optics (8 atoms, 360 k-points, 125 bands, k·p interpolation between the k-points): 73 s on 4 vCPUs (AMD EPYC)."]}}